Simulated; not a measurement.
{"material": "amorphous Zr₀.₈Al₀.₂O₁.₃₈N₀.₃₅ on Ge", "family": "amorphous insulators on silicon, germanium and other cubic channels", "design": {"channel": "Ge", "host": "Zr", "guest": "Al", "share": 0.2, "nitrogen": 0.2}, "what": "one periodic stack of amorphous Zr₀.₈Al₀.₂O₁.₃₈N₀.₃₅ and Ge(001), with two interfaces", "formula": "Al10Zr40Ge88N20O81", "method": "A stack is periodic, with two abrupt interfaces on Ge(001), and has no native oxide, interlayer, hydrogen or fixed charge. The insulator has just enough extra anions to take the electrons of the faces' cut bonds. The insulator was melted and quenched between the faces by the learned potential PET-MAD, with every mass set to 25 u, under restraints that keep the channel whole, its back bonds free of anions, the anions apart and the film unpolarised. Then r²SCAN relaxed it for up to about eight steps at one k-point, with the channel's inner planes held, and lined up the two sides by the potentials at their atoms. The insulator's edges are medians over 6 cells of the glass alone, which PET-MAD quenched and r²SCAN relaxed. They are from PBE0 with 1/ε∞ of exact exchange, in one snapshot of PET-MAD's zero-point and 300 K vibrations. The channel's edges are HSE06's at r²SCAN's lattice, with the valence edge raised as spin–orbit coupling raises r²SCAN's. The code is our DFT code, but for the channel's lattice and spin–orbit shift and the glass's ε∞, which are VASP's.", "check_against_measurements": {"summary": "This method failed its check, against internal photoemission from one group on 12 channels and photoemission from seven groups on silicon. Between channels, a change in the insulator's conduction edge over the channel's valence edge was 0.68 eV off (root mean square), where 0.5 was allowed and predicting no change gives 0.70. A change of insulator was 0.69 eV off for electrons, against 0.64, and 0.87 for holes, against 0.92. Without silica, both were about twice as far off as predicting no change. Against internal photoemission, the conduction edges of insulators other than silica lay 0.5 eV too low on silicon, on average, and 0.5 eV too high on germanium. Barriers for holes were 0.7 eV too high on average, and Al₂O₃'s and HfO₂'s on silicon 0.9 to 2.3 eV too high. Nine of the alloy channels weren't compared, SiGe among them. The channel's gap, which the barrier for electrons subtracts, is unchecked, as are the density, the permittivity and the bonds.", "properties": {}}, "caveats": ["The potential feels no long-range field, and it sets where the ions near the interface end up, and so the interface's dipole. Melting eight pairs again in r²SCAN moved their mean barriers by up to 0.7 eV, and the standard errors leave that out.", "A stack has a gap if r²SCAN gives it over 0.3 eV at its one k-point. The others are averaged in, and the mean is unsound if they are the majority.", "By our own rule, a cell is partly crystallised if its cations' strongest Bragg peak is over half a perfect crystal's. Glassy ones have 0.15 to 0.4 of it, and some lie between.", "The hybrid's gaps of these glasses can miss those of real films by about 2 eV either way. Silica's is 9.9 eV against a measured 8.9 (Afanas'ev and Stesmans, 2000)."], "this_stack": {"electron_barrier_ev": 1.459, "hole_barrier_ev": 2.339, "r2scan_gap_at_one_k_point_ev": 0.819}, "mean_of_all_stacks": {"electron_barrier_ev": 1.88, "hole_barrier_ev": 1.919, "percent_with_a_gap": 80.0}, "partly_crystallised": false, "strongest_bragg_peak_of_the_cations": 0.353, "mean_atom_of_the_channel_faces": {"bonds_to_insulator_anions": 2.0, "bonds_to_insulator_cations": 0.062, "bonds_along_the_face": 0.0, "share_with_under_four_bonds": 0.0}, "largest_force_left_ev_angstrom": 0.105, "quench_ps": 13.8, "structure_from_learned_potential": {"lattice_angstrom": [[11.361, 0.0, 0.0], [0.0, 11.361, 0.0], [0.0, 0.0, 31.783]], "sites_fractional": [["Ge", 0.9886, 0.9994, 0.4424], ["Ge", 0.2596, 0.2728, 0.4457], ["Ge", 0.0111, 0.5254, 0.4532], ["Ge", 0.2368, 0.7434, 0.4425], ["Ge", 0.5502, 0.0153, 0.457], ["Ge", 0.7346, 0.2364, 0.458], ["Ge", 0.4782, 0.4886, 0.4472], ["Ge", 0.7912, 0.7855, 0.4485], ["Ge", 0.1162, 0.3853, 0.4042], ["Ge", 0.3862, 0.1182, 0.4092], ["Ge", 0.1254, 0.8841, 0.3997], ["Ge", 0.375, 0.6256, 0.4001], ["Ge", 0.6337, 0.3771, 0.4081], ["Ge", 0.8645, 0.1344, 0.4039], ["Ge", 0.6395, 0.8849, 0.4036], ["Ge", 0.8823, 0.6341, 0.4034], ["Ge", 0.9976, 0.2519, 0.3596], ["Ge", 0.2582, 0.007, 0.359], ["Ge", 0.0044, 0.7531, 0.3568], ["Ge", 0.2475, 0.5002, 0.3572], ["Ge", 0.5034, 0.2516, 0.3615], ["Ge", 0.7538, 0.0061, 0.3565], ["Ge", 0.5062, 0.7558, 0.3597], ["Ge", 0.7528, 0.504, 0.3606], ["Ge", 0.125, 0.125, 0.3128], ["Ge", 0.375, 0.375, 0.3128], ["Ge", 0.125, 0.625, 0.3128], ["Ge", 0.375, 0.875, 0.3128], ["Ge", 0.625, 0.125, 0.3128], ["Ge", 0.875, 0.375, 0.3128], ["Ge", 0.625, 0.625, 0.3128], ["Ge", 0.875, 0.875, 0.3128], ["Ge", 0.0, 0.0, 0.2681], ["Ge", 0.25, 0.25, 0.2681], ["Ge", 0.0, 0.5, 0.2681], ["Ge", 0.25, 0.75, 0.2681], ["Ge", 0.5, 0.0, 0.2681], ["Ge", 0.75, 0.25, 0.2681], ["Ge", 0.5, 0.5, 0.2681], ["Ge", 0.75, 0.75, 0.2681], ["Ge", 0.125, 0.375, 0.2234], ["Ge", 0.375, 0.125, 0.2234], ["Ge", 0.125, 0.875, 0.2234], ["Ge", 0.375, 0.625, 0.2234], ["Ge", 0.625, 0.375, 0.2234], ["Ge", 0.875, 0.125, 0.2234], ["Ge", 0.625, 0.875, 0.2234], ["Ge", 0.875, 0.625, 0.2234], ["Ge", 0.0, 0.25, 0.1787], ["Ge", 0.25, 0.0, 0.1787], ["Ge", 0.0, 0.75, 0.1787], ["Ge", 0.25, 0.5, 0.1787], ["Ge", 0.5, 0.25, 0.1787], ["Ge", 0.75, 0.0, 0.1787], ["Ge", 0.5, 0.75, 0.1787], ["Ge", 0.75, 0.5, 0.1787], ["Ge", 0.125, 0.125, 0.134], ["Ge", 0.375, 0.375, 0.134], ["Ge", 0.125, 0.625, 0.134], ["Ge", 0.375, 0.875, 0.134], ["Ge", 0.625, 0.125, 0.134], ["Ge", 0.875, 0.375, 0.134], ["Ge", 0.625, 0.625, 0.134], ["Ge", 0.875, 0.875, 0.134], ["Ge", 0.999, 0.0079, 0.089], ["Ge", 0.2484, 0.2525, 0.0864], ["Ge", 0.0006, 0.4987, 0.09], ["Ge", 0.2561, 0.7515, 0.0888], ["Ge", 0.5038, 0.9988, 0.0831], ["Ge", 0.754, 0.2449, 0.0876], ["Ge", 0.5019, 0.4972, 0.0893], ["Ge", 0.7429, 0.7555, 0.0883], ["Ge", 0.1181, 0.3785, 0.0409], ["Ge", 0.3783, 0.1366, 0.04], ["Ge", 0.1297, 0.8846, 0.0486], ["Ge", 0.3831, 0.6245, 0.0433], ["Ge", 0.6349, 0.3785, 0.0459], ["Ge", 0.8854, 0.1328, 0.0384], ["Ge", 0.6345, 0.8699, 0.0325], ["Ge", 0.8753, 0.6294, 0.0501], ["Ge", 0.9676, 0.2987, 0.9887], ["Ge", 0.243, 0.0097, 0.9997], ["Ge", 0.0025, 0.756, 0.009], ["Ge", 0.212, 0.5429, 0.0031], ["Ge", 0.5102, 0.2692, 0.9971], ["Ge", 0.8177, 0.9621, 0.9942], ["Ge", 0.5412, 0.6913, 0.9915], ["Ge", 0.7661, 0.5014, 0.0026], ["N", 0.7459, 0.7136, 0.4971], ["O", 0.4566, 0.6733, 0.9419], ["O", 0.6347, 0.6895, 0.8548], ["O", 0.4526, 0.3764, 0.9609], ["O", 0.6667, 0.889, 0.7973], ["Zr", 0.6278, 0.5397, 0.8152], ["Zr", 0.0544, 0.8668, 0.5922], ["N", 0.9777, 0.5989, 0.7141], ["O", 0.306, 0.6043, 0.7237], ["Al", 0.6631, 0.0554, 0.8072], ["O", 0.4765, 0.7755, 0.5688], ["O", 0.006, 0.0286, 0.8777], ["O", 0.8957, 0.7988, 0.837], ["Zr", 0.6832, 0.13, 0.9159], ["O", 0.2117, 0.7083, 0.8064], ["O", 0.3413, 0.7363, 0.6535], ["Zr", 0.1273, 0.5341, 0.7535], ["O", 0.6792, 0.1281, 0.7569], ["Zr", 0.7635, 0.3345, 0.6519], ["O", 0.3566, 0.3939, 0.6852], ["O", 0.8287, 0.2481, 0.5926], ["N", 0.0993, 0.6484, 0.9837], ["O", 0.1779, 0.7691, 0.9002], ["O", 0.3743, 0.3432, 0.5762], ["N", 0.9262, 0.8558, 0.972], ["O", 0.8059, 0.0221, 0.941], ["O", 0.2886, 0.5443, 0.8712], ["Zr", 0.4167, 0.1266, 0.8684], ["Zr", 0.3129, 0.5527, 0.6582], ["Zr", 0.6235, 0.3155, 0.7442], ["Zr", 0.9137, 0.5955, 0.8429], ["O", 0.0473, 0.2181, 0.5664], ["Zr", 0.8547, 0.6332, 0.5433], ["O", 0.26, 0.0255, 0.8819], ["O", 0.893, 0.4941, 0.5849], ["Zr", 0.9578, 0.7835, 0.7057], ["Zr", 0.9999, 0.0981, 0.8152], ["O", 0.2734, 0.258, 0.8783], ["O", 0.9769, 0.7538, 0.6436], ["O", 0.299, 0.5611, 0.549], ["N", 0.1101, 0.3793, 0.7265], ["O", 0.1353, 0.8162, 0.7301], ["O", 0.5228, 0.1552, 0.5644], ["O", 0.3289, 0.0752, 0.5358], ["O", 0.8804, 0.8986, 0.7494], ["Zr", 0.4714, 0.3136, 0.6406], ["O", 0.9651, 0.3735, 0.6562], ["O", 0.0675, 0.2414, 0.8428], ["O", 0.7768, 0.2729, 0.8969], ["Zr", 0.4827, 0.9798, 0.556], ["N", 0.6647, 0.5958, 0.9709], ["O", 0.0988, 0.9714, 0.7908], ["O", 0.9861, 0.9714, 0.6861], ["Zr", 0.1209, 0.0298, 0.72], ["N", 0.7653, 0.527, 0.6598], ["O", 0.0467, 0.5146, 0.8103], ["O", 0.3693, 0.1736, 0.644], ["Zr", 0.4019, 0.2476, 0.526], ["O", 0.2426, 0.5081, 0.9483], ["Zr", 0.278, 0.3123, 0.738], ["O", 0.0284, 0.4722, 0.8883], ["O", 0.1328, 0.6309, 0.4639], ["O", 0.071, 0.9378, 0.5368], ["Zr", 0.7515, 0.893, 0.6189], ["Zr", 0.6321, 0.8336, 0.7104], ["N", 0.8647, 0.4133, 0.9684], ["O", 0.8946, 0.8938, 0.4676], ["Al", 0.3556, 0.7956, 0.6029], ["N", 0.7878, 0.4916, 0.8744], ["Zr", 0.9811, 0.1381, 0.6252], ["Zr", 0.1806, 0.3973, 0.8438], ["O", 0.9071, 0.9806, 0.6048], ["O", 0.7169, 0.8259, 0.9066], ["Zr", 0.5721, 0.7318, 0.5149], ["Zr", 0.1755, 0.6659, 0.531], ["Al", 0.2848, 0.0503, 0.6352], ["N", 0.9182, 0.6823, 0.9067], ["O", 0.0051, 0.2682, 0.9326], ["O", 0.2713, 0.7771, 0.4955], ["O", 0.1046, 0.1713, 0.6755], ["O", 0.2135, 0.777, 0.5825], ["Zr", 0.8935, 0.868, 0.9043], ["Zr", 0.8309, 0.0711, 0.7211], ["Zr", 0.5832, 0.8635, 0.8606], ["Zr", 0.7894, 0.5453, 0.7266], ["N", 0.5204, 0.9026, 0.4972], ["O", 0.4095, 0.7855, 0.8608], ["Al", 0.3353, 0.6617, 0.8355], ["Zr", 0.9763, 0.5465, 0.6465], ["N", 0.5971, 0.506, 0.748], ["Zr", 0.4202, 0.0684, 0.7568], ["Zr", 0.9342, 0.3513, 0.5457], ["O", 0.2588, 0.9701, 0.6827], ["Al", 0.825, 0.8831, 0.7996], ["O", 0.1456, 0.0334, 0.6071], ["O", 0.7794, 0.7325, 0.5934], ["O", 0.5496, 0.3605, 0.5245], ["N", 0.262, 0.4174, 0.7897], ["N", 0.6197, 0.1432, 0.4833], ["Zr", 0.1023, 0.6216, 0.9201], ["Zr", 0.4156, 0.5064, 0.9218], ["Zr", 0.6442, 0.6146, 0.6238], ["O", 0.4846, 0.9499, 0.7138], ["Zr", 0.146, 0.0938, 0.5326], ["O", 0.6492, 0.9691, 0.5808], ["Zr", 0.3405, 0.8233, 0.7107], ["O", 0.4502, 0.6061, 0.8035], ["O", 0.7941, 0.5907, 0.7933], ["O", 0.3176, 0.906, 0.7679], ["O", 0.4901, 0.5846, 0.4927], ["Zr", 0.3171, 0.8754, 0.9085], ["N", 0.4707, 0.5305, 0.6244], ["O", 0.7995, 0.366, 0.7273], ["N", 0.491, 0.0593, 0.8153], ["O", 0.3224, 0.9044, 0.9695], ["O", 0.7331, 0.9612, 0.6807], ["N", 0.6076, 0.2862, 0.6813], ["O", 0.6295, 0.3529, 0.6026], ["O", 0.633, 0.5869, 0.56], ["O", 0.38, 0.3717, 0.4669], ["Zr", 0.6722, 0.2485, 0.5518], ["Al", 0.895, 0.3874, 0.9098], ["Zr", 0.4649, 0.497, 0.5589], ["O", 0.6175, 0.7789, 0.6508], ["O", 0.6834, 0.0248, 0.8632], ["O", 0.2264, 0.249, 0.5006], ["O", 0.4928, 0.7293, 0.7271], ["O", 0.0056, 0.7182, 0.5548], ["N", 0.9755, 0.5062, 0.5084], ["Al", 0.0027, 0.2781, 0.7012], ["O", 0.9885, 0.1516, 0.749], ["O", 0.2508, 0.1376, 0.7514], ["Al", 0.183, 0.843, 0.7841], ["O", 0.5528, 0.4773, 0.8812], ["O", 0.6015, 0.1688, 0.9691], ["Al", 0.6567, 0.3561, 0.8715], ["O", 0.1516, 0.5464, 0.6358], ["O", 0.1633, 0.0927, 0.961], ["Zr", 0.7257, 0.6384, 0.91], ["O", 0.5529, 0.2329, 0.8842], ["O", 0.6482, 0.3588, 0.8155], ["O", 0.0692, 0.0949, 0.4752], ["O", 0.377, 0.9475, 0.6084], ["Al", 0.4552, 0.5894, 0.7485], ["O", 0.4831, 0.9812, 0.9012], ["N", 0.8679, 0.1836, 0.675], ["O", 0.8341, 0.0444, 0.8076], ["N", 0.8051, 0.2934, 0.5067], ["O", 0.4534, 0.2443, 0.7513], ["Zr", 0.1262, 0.1487, 0.9033], ["O", 0.7734, 0.7295, 0.7162]]}, "structure_after_r2scan": {"lattice_angstrom": [[11.361, 0.0, 0.0], [0.0, 11.361, 0.0], [0.0, 0.0, 31.783]], "sites_fractional": [["Ge", 0.9847, 0.9915, 0.4419], ["Ge", 0.2611, 0.2655, 0.4435], ["Ge", 0.009, 0.5167, 0.4513], ["Ge", 0.233, 0.7349, 0.4414], ["Ge", 0.5463, 0.008, 0.4568], ["Ge", 0.7272, 0.2308, 0.4572], ["Ge", 0.4749, 0.4824, 0.445], ["Ge", 0.788, 0.7773, 0.4479], ["Ge", 0.1159, 0.3782, 0.4038], ["Ge", 0.3846, 0.1117, 0.4086], ["Ge", 0.1237, 0.8787, 0.3999], ["Ge", 0.3722, 0.6213, 0.3993], ["Ge", 0.6325, 0.3743, 0.4079], ["Ge", 0.8617, 0.1291, 0.4044], ["Ge", 0.6383, 0.8801, 0.4039], ["Ge", 0.8804, 0.6289, 0.403], ["Ge", 0.9947, 0.2479, 0.359], ["Ge", 0.2551, 0.0033, 0.3584], ["Ge", 0.0021, 0.7495, 0.3564], ["Ge", 0.2445, 0.4972, 0.3565], ["Ge", 0.5014, 0.2486, 0.3612], ["Ge", 0.7516, 0.0025, 0.3561], ["Ge", 0.5043, 0.7534, 0.359], ["Ge", 0.7505, 0.5012, 0.3597], ["Ge", 0.125, 0.125, 0.3128], ["Ge", 0.375, 0.375, 0.3128], ["Ge", 0.125, 0.625, 0.3128], ["Ge", 0.375, 0.875, 0.3128], ["Ge", 0.625, 0.125, 0.3128], ["Ge", 0.875, 0.375, 0.3128], ["Ge", 0.625, 0.625, 0.3128], ["Ge", 0.875, 0.875, 0.3128], ["Ge", 0.0, 0.0, 0.2681], ["Ge", 0.25, 0.25, 0.2681], ["Ge", 0.0, 0.5, 0.2681], ["Ge", 0.25, 0.75, 0.2681], ["Ge", 0.5, 0.0, 0.2681], ["Ge", 0.75, 0.25, 0.2681], ["Ge", 0.5, 0.5, 0.2681], ["Ge", 0.75, 0.75, 0.2681], ["Ge", 0.125, 0.375, 0.2234], ["Ge", 0.375, 0.125, 0.2234], ["Ge", 0.125, 0.875, 0.2234], ["Ge", 0.375, 0.625, 0.2234], ["Ge", 0.625, 0.375, 0.2234], ["Ge", 0.875, 0.125, 0.2234], ["Ge", 0.625, 0.875, 0.2234], ["Ge", 0.875, 0.625, 0.2234], ["Ge", 0.0, 0.25, 0.1787], ["Ge", 0.25, 0.0, 0.1787], ["Ge", 0.0, 0.75, 0.1787], ["Ge", 0.25, 0.5, 0.1787], ["Ge", 0.5, 0.25, 0.1787], ["Ge", 0.75, 0.0, 0.1787], ["Ge", 0.5, 0.75, 0.1787], ["Ge", 0.75, 0.5, 0.1787], ["Ge", 0.125, 0.125, 0.134], ["Ge", 0.375, 0.375, 0.134], ["Ge", 0.125, 0.625, 0.134], ["Ge", 0.375, 0.875, 0.134], ["Ge", 0.625, 0.125, 0.134], ["Ge", 0.875, 0.375, 0.134], ["Ge", 0.625, 0.625, 0.134], ["Ge", 0.875, 0.875, 0.134], ["Ge", 0.999, 0.0074, 0.0893], ["Ge", 0.2477, 0.2508, 0.0869], ["Ge", 0.0001, 0.4979, 0.0904], ["Ge", 0.2558, 0.7511, 0.0889], ["Ge", 0.5034, 0.9981, 0.0835], ["Ge", 0.7531, 0.2436, 0.0881], ["Ge", 0.4997, 0.4976, 0.0895], ["Ge", 0.7422, 0.7539, 0.0887], ["Ge", 0.1152, 0.3746, 0.0412], ["Ge", 0.375, 0.1323, 0.04], ["Ge", 0.126, 0.8805, 0.0484], ["Ge", 0.3778, 0.6211, 0.0425], ["Ge", 0.6317, 0.376, 0.0465], ["Ge", 0.8807, 0.1277, 0.038], ["Ge", 0.6316, 0.8663, 0.0325], ["Ge", 0.8725, 0.6259, 0.0504], ["Ge", 0.9625, 0.2938, 0.9899], ["Ge", 0.2412, 0.0028, 0.0001], ["Ge", 0.9989, 0.7511, 0.0092], ["Ge", 0.2067, 0.5378, 0.0034], ["Ge", 0.5074, 0.2646, 0.9984], ["Ge", 0.8139, 0.9555, 0.9945], ["Ge", 0.5364, 0.6852, 0.9916], ["Ge", 0.7625, 0.4978, 0.0036], ["N", 0.7416, 0.7021, 0.496], ["O", 0.4547, 0.6653, 0.9415], ["O", 0.6257, 0.6784, 0.8551], ["O", 0.4494, 0.3726, 0.9625], ["O", 0.6595, 0.8794, 0.7984], ["Zr", 0.6167, 0.5289, 0.8155], ["Zr", 0.0519, 0.8567, 0.5898], ["N", 0.9699, 0.5879, 0.7141], ["O", 0.2974, 0.5916, 0.7234], ["Al", 0.6569, 0.0457, 0.8077], ["O", 0.4692, 0.7642, 0.5679], ["O", 0.9989, 0.018, 0.8783], ["O", 0.887, 0.7857, 0.8368], ["Zr", 0.6766, 0.1224, 0.9166], ["O", 0.2033, 0.6979, 0.8065], ["O", 0.3344, 0.7242, 0.6531], ["Zr", 0.1185, 0.5211, 0.7534], ["O", 0.6738, 0.1175, 0.7571], ["Zr", 0.7575, 0.3228, 0.6518], ["O", 0.3473, 0.3812, 0.6835], ["O", 0.8273, 0.2382, 0.5921], ["N", 0.0942, 0.6418, 0.9839], ["O", 0.1723, 0.7594, 0.9011], ["O", 0.3749, 0.3254, 0.5726], ["N", 0.9202, 0.8487, 0.972], ["O", 0.7981, 0.0131, 0.9413], ["O", 0.2813, 0.5344, 0.8709], ["Zr", 0.4099, 0.1167, 0.8685], ["Zr", 0.3029, 0.5407, 0.6574], ["Zr", 0.6149, 0.3044, 0.7441], ["Zr", 0.9055, 0.5849, 0.8431], ["O", 0.0446, 0.2059, 0.5648], ["Zr", 0.8518, 0.6216, 0.5411], ["O", 0.2528, 0.017, 0.8828], ["O", 0.8886, 0.4826, 0.5834], ["Zr", 0.9496, 0.773, 0.7057], ["Zr", 0.9924, 0.0879, 0.8155], ["O", 0.265, 0.2493, 0.8791], ["O", 0.966, 0.7436, 0.6435], ["O", 0.2899, 0.546, 0.547], ["N", 0.1015, 0.3663, 0.7264], ["O", 0.127, 0.8072, 0.7303], ["O", 0.5259, 0.1417, 0.5635], ["O", 0.3307, 0.0635, 0.5341], ["O", 0.8753, 0.889, 0.7497], ["Zr", 0.4646, 0.3024, 0.6394], ["O", 0.9564, 0.3649, 0.6568], ["O", 0.0605, 0.2306, 0.8434], ["O", 0.7697, 0.2655, 0.8977], ["Zr", 0.4802, 0.9678, 0.5566], ["N", 0.6616, 0.5926, 0.9716], ["O", 0.0931, 0.9623, 0.7912], ["O", 0.9786, 0.9601, 0.6859], ["Zr", 0.1128, 0.0186, 0.7203], ["N", 0.7599, 0.5161, 0.6598], ["O", 0.038, 0.5038, 0.8101], ["O", 0.3631, 0.1622, 0.6431], ["Zr", 0.409, 0.2322, 0.5214], ["O", 0.2364, 0.5001, 0.9489], ["Zr", 0.2705, 0.3007, 0.7372], ["O", 0.0202, 0.4628, 0.8887], ["O", 0.1282, 0.6233, 0.4623], ["O", 0.0756, 0.9265, 0.5351], ["Zr", 0.7513, 0.875, 0.6186], ["Zr", 0.6233, 0.8194, 0.7088], ["N", 0.8604, 0.4082, 0.9695], ["O", 0.8907, 0.886, 0.4672], ["Al", 0.3499, 0.7834, 0.6024], ["N", 0.7807, 0.4832, 0.8759], ["Zr", 0.976, 0.1257, 0.6237], ["Zr", 0.1733, 0.3867, 0.8444], ["O", 0.9044, 0.9683, 0.6032], ["O", 0.7105, 0.8176, 0.9061], ["Zr", 0.5673, 0.7214, 0.5144], ["Zr", 0.1698, 0.6547, 0.5292], ["Al", 0.2796, 0.0381, 0.635], ["N", 0.9125, 0.6745, 0.9072], ["O", 0.9989, 0.2598, 0.9342], ["O", 0.268, 0.7653, 0.4947], ["O", 0.0973, 0.1593, 0.6748], ["O", 0.2082, 0.7627, 0.5821], ["Zr", 0.887, 0.8611, 0.9046], ["Zr", 0.8232, 0.0586, 0.72], ["Zr", 0.5755, 0.8539, 0.8603], ["Zr", 0.7828, 0.5339, 0.727], ["N", 0.5208, 0.8943, 0.4973], ["O", 0.4011, 0.7759, 0.8608], ["Al", 0.3269, 0.6526, 0.8357], ["Zr", 0.9659, 0.5375, 0.6455], ["N", 0.587, 0.4945, 0.7483], ["Zr", 0.4132, 0.0557, 0.7562], ["Zr", 0.9332, 0.3407, 0.5441], ["O", 0.2521, 0.9596, 0.6827], ["Al", 0.8178, 0.8721, 0.7996], ["O", 0.1417, 0.0225, 0.6065], ["O", 0.7735, 0.7149, 0.592], ["O", 0.5507, 0.3521, 0.5232], ["N", 0.2534, 0.4047, 0.7894], ["N", 0.6072, 0.1421, 0.4822], ["Zr", 0.0935, 0.6132, 0.9206], ["Zr", 0.4079, 0.4988, 0.9225], ["Zr", 0.6366, 0.5976, 0.6222], ["O", 0.4775, 0.9368, 0.7132], ["Zr", 0.1476, 0.085, 0.5311], ["O", 0.6462, 0.9503, 0.5818], ["Zr", 0.3317, 0.8116, 0.7102], ["O", 0.4406, 0.5963, 0.8034], ["O", 0.7854, 0.5756, 0.7939], ["O", 0.3104, 0.8952, 0.7675], ["O", 0.4844, 0.5761, 0.4911], ["Zr", 0.3109, 0.8664, 0.9091], ["N", 0.4602, 0.5166, 0.6228], ["O", 0.789, 0.3549, 0.7271], ["N", 0.4841, 0.0504, 0.815], ["O", 0.3187, 0.8956, 0.9701], ["O", 0.729, 0.9448, 0.6803], ["N", 0.6001, 0.275, 0.6807], ["O", 0.6263, 0.3447, 0.6026], ["O", 0.6224, 0.5752, 0.5587], ["O", 0.3815, 0.3628, 0.465], ["Zr", 0.671, 0.2406, 0.5518], ["Al", 0.8876, 0.3789, 0.911], ["Zr", 0.4555, 0.4838, 0.5565], ["O", 0.6142, 0.7614, 0.6499], ["O", 0.6741, 0.0175, 0.8638], ["O", 0.231, 0.2362, 0.4982], ["O", 0.4838, 0.7174, 0.7269], ["O", 0.0001, 0.7095, 0.5531], ["N", 0.9735, 0.495, 0.5068], ["Al", 0.9967, 0.2659, 0.7002], ["O", 0.98, 0.1384, 0.7486], ["O", 0.244, 0.1267, 0.7507], ["Al", 0.1757, 0.8331, 0.7843], ["O", 0.5438, 0.4667, 0.8813], ["O", 0.5965, 0.1635, 0.9699], ["Al", 0.649, 0.3473, 0.8721], ["O", 0.1413, 0.5359, 0.6355], ["O", 0.1603, 0.085, 0.9616], ["Zr", 0.7179, 0.6312, 0.9104], ["O", 0.5455, 0.2235, 0.8846], ["O", 0.6407, 0.3491, 0.8159], ["O", 0.0654, 0.0866, 0.4752], ["O", 0.3713, 0.9352, 0.6082], ["Al", 0.4458, 0.5787, 0.7484], ["O", 0.4751, 0.9701, 0.9006], ["N", 0.8626, 0.1708, 0.6739], ["O", 0.827, 0.0321, 0.8086], ["N", 0.8025, 0.2826, 0.506], ["O", 0.4458, 0.2321, 0.7499], ["Zr", 0.1194, 0.1396, 0.904], ["O", 0.7654, 0.7178, 0.718]]}, "definitions": "The barrier for holes is the channel's valence edge less the insulator's, and that for electrons is the insulator's conduction edge less the channel's. By our own rule, the glass's valence edge passes over one filled level for every 20 anions, which in oxides usually puts it 0.2 to 0.7 eV under the highest, and with nitrogen can put it further. Its conduction edge passes over up to as many empty levels that are spread over fewer than ten atoms.", "run_times": ["r²SCAN and HSE06 on the channel's crystal in our DFT code (8 atoms): 44 s on 16 vCPUs (Intel Xeon).", "melt, quench and vibrations of the glass with PET-MAD, 6 runs (109 atoms): 1,829 to 2,073 s each on 4 vCPUs (AMD EPYC).", "r²SCAN relaxation of the glass in our DFT code, 6 runs (109 atoms): 206 to 485 s each on 16 vCPUs (AMD EPYC, Intel Xeon).", "levels of the glass in our DFT code, once with HSE06 and twice with dielectric-dependent PBE0, 6 runs (109 atoms): 236 to 750 s each on 16 vCPUs (AMD EPYC, Intel Xeon).", "melt and quench of the insulator on the channel with PET-MAD, 10 runs (239 atoms): 1,208 to 2,000 s each on 16 vCPUs (AMD EPYC).", "r²SCAN relaxation of the stack in our DFT code, 10 runs (239 atoms): 218 to 669 s each on 16 vCPUs (AMD EPYC, Intel Xeon)."]}